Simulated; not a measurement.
{"formula": "Ga2GeO5", "space_group": "Cmcm", "property": "point defect", "of": {"defect": "Ge vacancy"}, "method": {"name": "r²SCAN supercell at one k-point, searched from several starting structures in PBEsol, corrected for its size, and set against HSE06's band edges", "program": "VASP 6.6.1, with our DFT code for the band edges and the permittivity, and pydefect 0.10.1 for the correction", "known_error": "This sort of defect wasn't checked systematically, but donors' levels deeper than 0.1 eV were 0.4 eV from measured ones on average, and anion vacancies' 0.6 eV, and localised holes were up to 0.8 eV too deep; formation energies were 0.5 eV off for Schottky and Frenkel pairs, nearly all in halides, and a like calculation of neutral oxygen vacancies was 0.8 eV off."}, "notes": ["Charges from +4 to −4 were calculated, in a supercell of 80 atoms whose images lie 9.6 Å apart. There, at one mean-value k-point, away from Γ, VASP relaxed 75 defect structures with PBEsol, and then, with r²SCAN, the best at each charge that the defect held. A relaxation stops, often at its first step in the second functional, once it is predicted to gain under 4 meV more in the first or 8 meV in the second, and that gain is counted. One that runs out of steps may have up to 50 meV left. The size correction (after Kumagai and Oba) uses a static permittivity of 10 to 36 by axis.", "At a charge of −2 or above, the vacancy's holes can bond the anions around it in many ways. So further starting structures brought those anions together, or moved one towards the empty site. The most promising new structures, if any, were also relaxed in r²SCAN, and count where it finds them clearly lower. A still lower one isn't ruled out.", "The remaining notes are on the crystal's structure and ground state.", "The gap in r²SCAN is typically 20 to 30% too narrow, by our tests."], "caution": "Some of these results are doubtful; see the notes after them.", "values": {"host_band_gap_eV": 4.55, "stable_charges": null, "transition_levels": [{"charges": "+1/0", "above_valence_band_eV": null, "below_conduction_band_eV": null}, {"charges": "0/-1", "above_valence_band_eV": null, "below_conduction_band_eV": null}, {"charges": "-1/-2", "above_valence_band_eV": 2.78, "below_conduction_band_eV": 1.77}, {"charges": "-2/-3", "above_valence_band_eV": null, "below_conduction_band_eV": null}, {"charges": "-3/-4", "above_valence_band_eV": 3.6, "below_conduction_band_eV": 0.95, "kind": "hole localised at the defect"}], "formation_energy_with_fermi_level_at_valence_band_top_eV": {"+1": 4.26, "0": null, "-1": 7.15, "-2": 9.93, "-3": 13.17, "-4": 16.77}, "formation_energy_with_fermi_level_in_mid_gap_eV": 4.88, "growth_for_these_energies": {"favours_the_defect": "most", "chemical_potentials_from_elements_at_0_K_eV": {"Ge": -3.25}, "in_equilibrium_with": ["the phases into which the crystal would decompose, in its place", "O₂ gas at 1000 K and 1 bar", "solid GeO₂ from the Materials Project"]}, "opposite_growth": {"chemical_potentials_from_elements_at_0_K_eV": {"Ge": 0.0}, "in_equilibrium_with": ["the phases into which the crystal would decompose, in its place", "elemental Ge"], "adds_to_formation_energy_eV": 3.25}, "unpaired_electrons": {"+1": 1, "0": 2, "-1": 1, "-2": 0, "-3": 1, "-4": 0}, "capture_of_a_carrier": {"charge_before": -2, "captures": "hole", "zero_phonon_line_eV": 2.78, "relaxation_energy_eV": 1.53, "mean_phonon_energy_meV": 42, "huang_rhys_factor": 35.9, "classical_barrier_to_nonradiative_capture_eV": 0.26, "emission_peak_if_radiative_eV": 1.25, "emission_width_at_300_K_eV": 0.73}}, "structure": {"cell": {"a": 3.65, "b": 9.767, "c": 9.594}, "sites": [["Ga", "8f", 0, 0.133, 0.0678], ["Ge", "4c", 0, 0.8149, 0.25], ["O", "4c", 0, 0.2566, 0.25], ["O", "8f", 0, 0.0549, 0.6157], ["O", "8f", 0, 0.3112, 0.589]], "relaxed_in": "r²SCAN", "starting_structure": "a calculated one from the Alexandria database"}, "ground_state": {"method": "r²SCAN", "program": "our DFT code", "energy_above_hull_meV_per_atom": 56, "magnetic_order": "none"}, "notes_on_the_results": {"notes": ["Aligned by the mean electrostatic potential, HSE06's valence-band top lies 0.78 eV below r²SCAN's, and its conduction-band bottom 0.33 eV above r²SCAN's, whose gap is 3.44 eV with the supercell's settings. Unless it is said below, a deep level stays put while those edges move, so its depth changes by that edge's shift.", "The level (−2/−3) isn't settled, since if the localised hole comes out too deep, it comes out too near the valence band. The crossing (−2/−4) doesn't depend on that, and lies 3.42 eV above the valence-band top. At the level (−3/−4) the hole is localised on a single O (one with 2 Ga neighbours). Its energy is taken from the orbital that it empties, in the distorted cell with that orbital filled, since r²SCAN would spread it out, and moves with the valence-band top from r²SCAN to HSE06.", "At a charge of −4, its 6 nearest O (at first 1.81 to 1.98 Å away) move by up to 0.5 Å outwards and 0.1 Å inwards. At a charge of −2, one O atom nearby moves 1.1 Å, and then has 1 O at 1.49 Å. At a charge of −1, with one unpaired electron and 95% of the atoms' spin on two O, its 6 nearest O (at first 1.81 to 1.98 Å away) move by up to 0.2 Å outwards and 0.1 Å inwards, and two O have formed a bond of 1.32 Å. At a charge of 0, with two unpaired electrons and 84% of the atoms' spin on two O, its 6 nearest O (at first 1.81 to 1.98 Å away) move by up to 0.2 Å outwards and 0.2 Å inwards, and two O have formed a bond of 1.23 Å. At a charge of +1, with one unpaired electron and 87% of the atoms' spin on three O, one O atom nearby moves 2.0 Å, into the empty site, and then has 2 O at 1.35 Å. At a charge of −3 the defect has the localised hole. 57% of its orbital is on one O, with 24% in all on two more O nearby. The first O's 2 bonds to Ga, of 1.78 to 1.81 Å, lengthen by between 0.06 and 0.10 Å. Farther out, one O at 2.55 Å moves most, by 0.22 Å.", "These energies put the crystal 56 meV per atom above its competing phases of other formulas, so it is taken as level with them, which narrows the chemical potentials' range or fixes them.", "At a charge of −2 the defect can capture a hole from the valence-band top, which frees 2.78 eV. The atoms then move, by 6.1 amu^½ Å in mass-weighted distance, and give 1.53 eV to phonons, so the emission peaks at 1.25 eV. Of that relaxation, 0.39 eV is the correction for the cell's size, mostly for the ions' polarisation beyond it. The motion and its forces are only those within the cell. By the forces that set off that motion, the phonons' mean energy is 42 meV, and so the Huang–Rhys factor is 36. That makes the band 0.60 eV wide at half its height in the cold, and 0.73 eV at 300 K. The two states' parabolas cross 0.26 eV up, which is the classical barrier to capture without light. Any error in HSE06's gap passes into these energies. Stiff modes rule the phonons' mean energy, so the Huang–Rhys factor is a lower bound. The hole is taken from its band's edge, though by this method it first traps itself in this crystal, by 0.74 eV, which would lower the zero-phonon line by as much. In our tests in GaN, this method's emission peaks were 0.15 to 0.9 eV too low.", "At a charge of +3, but for the move of the valence-band top to HSE06's, holes are bound hardly more deeply than in the perfect crystal, if at all, and may lie on the host. So that charge isn't counted. A separate search, for the crystal's neutral vacancies, which our DFT code relaxed from a learned potential's guesses, found this defect lower, with a formation energy at the valence-band top of 4.88 eV at a charge of 0. So which charges are stable isn't settled, nor is any level or energy that this undercuts. With the Fermi level at the conduction-band bottom, Ga on Ge's site and a distant vacancy of Ga together cost 2.3 eV less, so there this vacancy may turn into such a pair. By this method a hole also traps itself in the perfect crystal, by 0.74 eV, so no more than the rest of its depth binds it to the defect. Whether a charge more positive than +1 is stable isn't known, since that turns on an energy that this method can't give.", "These numbers aren't settled, and are only for information. The charges that came out stable are +4, +3, +1, 0, −1, −2, −3 and −4. With the Fermi level at the valence-band top, the formation energy came out at 1.09 eV at a charge of +4, 2.14 eV at +3, 3.50 eV at +2 and 5.51 eV at 0. Counted from the valence-band top, the runs put the level (+4/+3) at 1.04 eV, the level (+3/+1) at 1.06 eV, the level (+1/0) at 1.26 eV, the level (0/−1) at 1.64 eV and the level (−2/−3) at 3.24 eV.", "O₂ is taken as no richer than at 1000 K and 1 bar, and all else is at 0 K. With the Fermi level less than 0.35 eV below the conduction-band bottom its energy is below zero, so it would form until it had pushed the Fermi level back. No growth is in equilibrium with so unstable a crystal. Its own atoms' chemical potentials are on average 0.06 eV higher than those that are used, and one element's may be many times that, which would shift the formation energies, but not the levels.", "The size correction reaches 2.7 eV, so the energy at a charge of −4 is less sure. The charge −3 is stable by only 0.18 eV, which is within this method's error, so it may not be stable at all. Each charge's spin was chosen at a k-point that splits degenerate levels, and in PBEsol unless another came close there, so a higher one may be the true one. Only the nearest neighbours are listed, so longer bonds may be left out. HSE06 often makes so wide a gap too narrow, by a few tenths of an eV or, in the widest, by over 2 eV, so levels may lie further from one edge or both than is given, and one just inside the true gap may be missed. The edges' error also passes into the formation energies of charged states, and of those with a shallow or localised carrier."]}, "run_times": {"this_property": ["Our DFT code, r²SCAN single point (16 atoms, 81 k-points): 7 s on 4 vCPUs (AMD EPYC).", "Our DFT code, HSE06 single point with band energies (16 atoms, 30 k-points, bands at 3 k-points): 43 s on 16 vCPUs (AMD EPYC).", "Our DFT code, r²SCAN single point with band energies (16 atoms, 108 k-points, bands at 4 k-points): 9 s on 4 vCPUs (AMD EPYC).", "Our DFT code, r²SCAN DFPT Γ-point phonons, permittivity and Born charges with their ground state (16 atoms, 81 k-points, further k-points of its own for the field's response): 37 s on 16 vCPUs (AMD EPYC).", "pydefect, finite-size charge corrections, 87 runs: 2 to 11 s each on 4 vCPUs, summing to 4.4 min.", "Its runs, timed or not, include those on the perfect crystal, and any on an element, but not those behind its hull of competing phases."]}}